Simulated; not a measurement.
{"formula": "Na2TeCl5", "space_group": "Cmcm", "property": "electric field gradients and quadrupole couplings", "method": {"name": "r²SCAN+rVV10", "program": "dft", "known_error": "In our tests on 74 crystals, 83 quadrupole couplings of various elements lay typically 10% from the measured ones, and within 25% four times in five, though small ones can be far off."}, "notes": ["The gradients are for atoms at rest. Vzz is the tensor's principal value of largest size. A coupling is the size of eQVzz/h, for the isotope's tabulated quadrupole moment Q (Stone, IAEA, INDC(NDS)-0833, 2021). A site's number counts its element's sites in the structure's order.", "Spin–orbit coupling is left out, which can move the gradients at and beside Te. In our tests it moved some heavy elements' by next to nothing, and Bi's in Bi₂Se₃ by over half."], "caution": "Some of these results are doubtful; see the notes after them.", "structure": {"cell": {"a": 5.783, "b": 12.518, "c": 12.708}, "sites": [["Na", "8f", 0, 0.1675, 0.0711], ["Te", "4c", 0, 0.8019, 0.25], ["Cl", "4c", 0, 0.2894, 0.25], ["Cl", "8f", 0, 0.0536, 0.6162], ["Cl", "8f", 0, 0.3301, 0.5843]], "relaxed_in": "r²SCAN+rVV10", "starting_structure": "a guess, made by putting other elements into a known structure and scaling its cell"}, "values": {"sites": {"Na": {"Vzz_1e21_V_per_m2": -0.52, "asymmetry": 0.08, "isotope": "23Na", "quadrupole_coupling_size_MHz": 1.3, "highest_NQR_line_MHz": 0.649}, "Te": {"Vzz_1e21_V_per_m2": -92.3, "asymmetry": 0.04}, "Cl1": {"Vzz_1e21_V_per_m2": 15.0, "asymmetry": 0.11, "Vzz_axis": "along a (towards a neighbouring Te)", "isotope": "35Cl", "quadrupole_coupling_size_MHz": 29.6, "highest_NQR_line_MHz": 14.8}, "Cl2": {"Vzz_1e21_V_per_m2": 19.6, "asymmetry": 0.17, "Vzz_axis": "towards a neighbouring Te", "isotope": "35Cl", "quadrupole_coupling_size_MHz": 38.8, "highest_NQR_line_MHz": 19.5}, "Cl3": {"Vzz_1e21_V_per_m2": 10.9, "asymmetry": 0.2, "Vzz_axis": "towards a neighbouring Te", "isotope": "35Cl", "quadrupole_coupling_size_MHz": 21.5, "highest_NQR_line_MHz": 10.8}}}, "ground_state": {"method": "r²SCAN+rVV10", "program": "dft", "energy_above_hull_meV_per_atom": 101, "magnetic_order": "none"}, "notes_on_the_results": {"notes": ["By Löwdin's projections, Cl1's p orbital along the axis of Vzz holds 1.65 electrons, and the two across it 1.94 each on average; Cl2's p orbital along the axis of Vzz holds 1.58 electrons, and the two across it 1.95 each on average; Cl3's p orbital along the axis of Vzz holds 1.70 electrons, and the two across it 1.93 each on average. These counts move charge from anions to cations, so they compare only between sites with like neighbours, and to about 0.03 electron. In our tests such counts followed large changes of a gradient, but not always those of about 10%.", "At Na and Te, a coarser mesh of k-points may change the gradient by up to a quarter, or by 0.04 × 10²¹ V/m² where it is small.", "The remaining notes are on the crystal's structure and ground state.", "The crystal's relaxation moved far from the starting structure.", "In our runs, under 1% of the halogen-rich crystals that began from a measured structure were metals without moments. So the real crystal may distort, split its valences or take moments, and have a gap, though HSE06 seldom opened one in such a metal's own structure."]}, "run_times": {"this_property": ["r²SCAN+rVV10 single point with electric field gradients, 2 runs (16 atoms): 20 s (432 k-points) and 25 s (192 k-points) on 16 vCPUs (Intel Xeon).", "r²SCAN+rVV10 single point (16 atoms, 192 k-points): 31 s on 16 vCPUs (Intel Xeon).", "Together these used 20 vCPU-minutes."]}}